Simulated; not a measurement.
{"formula": "YNi2B2C", "space_group": "I4/mmm", "property": "relaxed structure and ground state", "method": {"name": "vdW-DF-cx", "program": "VASP 6.6.1", "in_general": "The crystal is relaxed with density functional theory in VASP, a plane-wave PAW code, using vdW-DF-cx, a nonlocal van der Waals functional, with spin. DFT starts from a learned potential's guess (PET-MAD or PET-OMat) where that lies near the starting structure, and from the starting structure too where the guess goes far. A few collinear magnetic orders are tried wherever a moment survives, and the relaxation keeps the starting symmetry unless such an order lowers it. All this is at 0 K, for perfectly ordered crystals, without zero-point energy, spin–orbit coupling or a Hubbard U. VASP gives the energies, forces and stresses, and our own optimiser moves the atoms and the cell, with the stress corrected for the finite cutoff."}, "values": {"volume_Å3_per_atom": 10.66, "density_g_per_cm3": 6.23, "formation_energy_eV_per_atom": -0.574, "band_gap_eV": 0.0, "magnetic_order": "none"}, "structure": {"cell": {"a": 3.514, "c": 10.363}, "sites": [["Y", "2a", 0, 0, 0], ["Ni", "4d", 0, 0.5, 0.25], ["B", "4e", 0, 0, 0.3556], ["C", "2b", 0, 0, 0.5]], "relaxed_in": "vdW-DF-cx", "starting_structure": "a calculated one from the Materials Project", "before_relaxation": {"space_group": "I4/mmm", "cell": {"a": 3.549, "c": 10.373}, "sites": [["Y", "2a", 0, 0, 0], ["Ni", "4d", 0, 0.5, 0.25], ["B", "4e", 0, 0, 0.3561], ["C", "2b", 0, 0, 0.5]]}}, "notes_on_the_results": {"notes": ["Relaxed YNi₂B₂C: space group I4/mmm, 6 atoms in the primitive cell, 10.66 Å³ per atom, 6.23 g/cm³", "Neighbours: Y has 4 C at 2.48 Å, 8 B at 2.90 Å, 8 Ni at 3.13 Å and 4 Y at 3.51 Å. Ni has 4 B at 2.07 Å, 4 Ni at 2.48 Å and 4 Y at 3.13 Å [NiB₄ tetrahedron, angles 106 to 116°]. B has 1 C at 1.50 Å and 4 Ni at 2.07 Å. C has 2 B at 1.50 Å (180° apart) and 4 Y at 2.48 Å.", "Formation energy: −0.574 eV per atom, from hcp Y (space group P6_3/mmc), ferromagnetic fcc Ni (space group Fm-3m), α-rhombohedral B (space group R-3m) and graphite (space group P6_3/mmc).", "Magnetism: no moments. No lower state came from starting with parallel or opposed spins.", "Band gap (vdW-DF-cx): none, so it is a metal. The density of states at the Fermi level, averaged over about 0.1 eV, is 0.56 per eV per atom."]}, "run_times": {"this_calculation": ["VASP, vdW-DF-cx single point, 12 runs: from 28 s (6 atoms, 400 k-points, light settings) to 5.1 min (12 atoms, 200 k-points, spin-polarised, light settings) on 16 vCPUs, summing to 23 min.", "The learned potential PET-OMat, finite-difference Hessian to precondition DFT's relaxation (6 atoms): 7 s on 4 vCPUs (AMD EPYC).", "VASP, vdW-DF-cx relaxation (6 atoms, 288 k-points, 4 steps): 2.6 min on 16 vCPUs (AMD EPYC).", "VASP, vdW-DF-cx single point with band energies (6 atoms, 800 k-points, bands at 172 k-points): 84 s on 16 vCPUs (Intel Xeon).", "Together these used 7.3 vCPU-hours."]}}